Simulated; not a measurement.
{"material": "amorphous SiO₂/largely crystalline HfO₂ with an oxide layer of 75% Pb and 25% Sc", "family": "dipole layers between amorphous silica and largely crystalline hafnia", "design": {"dopant": "Sc", "codopant": "Pb", "share": 75}, "added_cations_1e14_per_cm2": {"Pb": 5.44, "Sc": 1.81}, "method": "Learned potentials made this structure. NEP89 quenched the two films, and PET-MAD relaxed them, and then, with every mass set to 25 u, melted the middle of the stack at 5000 K, held it at 3200 K for 4.5 ps, cooled it to 1400 K in 9 ps and then to 100 K, and relaxed it. r²SCAN at 500 eV (PAW, Γ point, dipole correction) then relaxed it for up to 12 steps, towards 0.12 eV/Å. Atoms tagged 0 stayed where the potentials put them, and those tagged 2 moved as one body. The undoped stacks' and crystalline oxides' values were calculated beforehand in the DFT code, with the same PAW files. A threshold shift is the vacuum step of a blank, which is the same stack with a layer of HfO₂, less this stack's.", "check_against_measurements": "This method missed its check: for six elements, differences between mean shifts were 0.32 V off, where 0.25 was allowed and predicting no change gives 0.44. That supports a large change's direction, and not its size. The other quantities are unchecked. No measured shift was compared for Pb. Measured with Sc alone, in other stacks: −0.05 V for a whole film of its oxide, with fixed charge taken out (Adachi et al., ECS Transactions 11(4), 157, 2007).", "limits": "There is no silicon channel, gate metal or fixed charge, and the layer was put at the interface by hand. The potentials have no explicit long-range electrostatics. PET-MAD's energies favour large dipoles more than r²SCAN's do, so it probably exaggerates differences between layers. The slab's free faces can set its gap. The melt's height is fixed by an assumed volume for each oxide, which the added thickness mostly repeats.", "note": "This is one small glass. Its step scatters from glass to glass by 0.6 to 1.2 V, depending on the layer, so only the mean of many is a prediction. A state's shares are as the DFT code divides it among the atoms, and another division would give other shares.", "zero_of_the_shifts": "The blank only adds HfO₂ to HfO₂, which should shift nothing, yet its vacuum step lies 0.26 ± 0.05 V from that of the stack with no layer, for an unknown cause. So the zero of these shifts is unsure by about that much, and those from the blank were mostly more negative than the measured ones.", "threshold_shift_of_all_cells_V": {"mean": -0.781, "standard_error": 0.069, "cells": 127, "mean_from_the_stack_with_no_layer": -0.507}, "r2SCAN": {"vacuum_step_hafnia_less_silica_eV": -0.665, "slab_gap_eV": 3.131, "highest_filled_state_shares": {"O": 0.75, "Si": 0.0, "Hf": 0.04, "Pb": 0.2, "Sc": 0.01}, "lowest_empty_state_shares": {"O": 0.34, "Si": 0.01, "Hf": 0.02, "Pb": 0.59, "Sc": 0.04}, "threshold_shift_V": -1.258, "largest_force_left_eV_per_angstrom": 0.112, "dopants": {"Pb": {"effective_coordination_number": 3.58, "oxygen_bond_angstrom": 2.351, "share_of_its_oxygens_on_Si": 0.2, "share_of_its_oxygens_on_Hf": 0.8}, "Sc": {"effective_coordination_number": 4.63, "oxygen_bond_angstrom": 2.058, "share_of_its_oxygens_on_Si": 0.4, "share_of_its_oxygens_on_Hf": 0.6}}, "Si_O_Si_bridges": 44, "oxygens_on_one_Si": 8, "O_O_bonds": 0}, "structure_from_the_learned_potentials": {"cell_angstrom": [10.5, 10.5, 29.0], "elements": "O O O O O Si O Si O O O O Si O Si O Si O Si O O O O Si O Si Si Si O Si O O O Si O Si Si O Si Si O O Si O O Si O Si O O O O O O O Si Si O O O O Si O O O O O O Si O O Si O O O O Hf O Hf Hf Hf Hf O O O O O O O Hf O O O O O O Hf O Hf Hf O O O O O O Hf O O O O Hf O Hf O O O Hf O Hf O O O O Hf O O O O O Hf Hf Hf O O Hf Hf O O Hf O Hf Hf Hf Pb O O O Sc O Pb O Pb O Sc O O Pb Pb O Pb", "tags": "11101000101010011001111111101001000111111101001000110011101000000100001011211122222121222121112122121111212211212121222222112212221211111211211211111111111111111", "positions_angstrom": [[3.433, 2.159, 9.503], [2.42, 7.742, 9.661], [6.345, 8.639, 10.72], [7.817, 4.798, 7.778], [6.784, 4.253, 13.856], [1.522, 1.25, 6.027], [5.402, 3.393, 7.521], [4.64, 0.647, 6.158], [4.004, 4.231, 14.196], [2.52, 8.545, 5.207], [4.052, 4.862, 9.516], [1.077, 5.396, 6.508], [4.132, 0.742, 9.125], [9.558, 6.74, 7.739], [8.636, 4.002, 6.622], [9.338, 1.098, 9.038], [2.083, 7.546, 11.221], [3.071, 0.876, 5.913], [10.462, 2.067, 8.38], [3.108, 6.352, 11.652], [2.178, 8.964, 11.997], [7.448, 6.812, 9.238], [3.158, 0.168, 13.778], [9.691, 6.174, 11.405], [2.012, 1.153, 11.538], [2.032, 10.459, 12.681], [5.271, 3.873, 13.294], [1.106, 8.886, 5.924], [9.464, 5.33, 9.996], [4.436, 5.568, 5.526], [0.708, 10.421, 5.464], [0.778, 2.68, 9.679], [4.964, 9.688, 5.524], [10.241, 6.297, 6.32], [1.336, 2.779, 5.421], [9.714, 0.67, 13.147], [3.681, 4.933, 11.084], [8.713, 9.124, 9.68], [6.121, 10.164, 11.257], [8.827, 0.142, 10.231], [0.6, 6.932, 11.429], [9.506, 5.077, 12.551], [2.011, 4.146, 6.054], [5.955, 10.027, 12.825], [1.316, 8.785, 7.551], [4.153, 4.334, 8.006], [2.529, 3.776, 11.331], [5.995, 3.208, 5.997], [0.04, 7.7, 5.542], [4.352, 5.691, 7.147], [8.499, 7.277, 11.555], [9.621, 2.307, 13.077], [7.597, 3.036, 5.891], [9.241, 5.176, 5.652], [2.882, 10.242, 9.022], [2.16, 2.402, 10.51], [7.734, 7.978, 10.294], [9.753, 3.099, 7.363], [8.596, 0.129, 14.15], [5.626, 4.54, 5.132], [3.855, 8.33, 7.446], [4.02, 8.399, 5.816], [4.667, 7.1, 5.08], [5.421, 1.825, 5.393], [1.115, 1.322, 7.572], [4.883, 0.283, 10.458], [2.792, 3.655, 7.407], [5.012, 0.698, 7.742], [2.661, 8.774, 8.468], [3.067, 4.83, 5.012], [5.407, 2.323, 12.903], [8.626, 5.834, 8.708], [2.238, 3.416, 16.379], [5.752, 0.447, 15.77], [2.259, 2.045, 23.987], [2.254, 5.759, 20.284], [0.4, 9.566, 19.833], [0.677, 0.12, 13.585], [7.509, 8.442, 23.56], [2.257, 5.856, 22.465], [0.508, 8.444, 23.562], [0.509, 3.192, 23.562], [7.509, 6.969, 22.172], [10.426, 1.87, 16.439], [0.508, 9.694, 21.978], [7.542, 4.839, 17.934], [0.509, 1.721, 22.172], [5.76, 7.298, 23.986], [0.509, 4.444, 21.979], [4.179, 9.827, 19.726], [9.256, 9.736, 23.933], [0.731, 5.368, 18.126], [2.244, 3.153, 19.815], [5.924, 8.548, 19.795], [9.258, 2.045, 23.986], [9.208, 5.31, 20.243], [4.009, 8.442, 23.563], [7.508, 1.72, 22.172], [3.904, 4.688, 16.156], [5.758, 5.856, 22.464], [5.834, 0.483, 20.362], [7.288, 8.38, 15.726], [5.779, 5.496, 20.319], [4.31, 0.608, 18.198], [2.258, 7.296, 23.988], [3.66, 8.204, 18.593], [5.757, 0.607, 22.462], [9.258, 7.296, 23.987], [2.701, 6.332, 16.271], [2.261, 10.396, 20.287], [4.006, 4.442, 21.981], [7.495, 9.709, 19.922], [7.508, 9.693, 21.976], [7.56, 10.302, 15.838], [4.006, 9.692, 21.979], [5.364, 3.188, 16.644], [2.256, 9.737, 23.936], [2.258, 0.607, 22.463], [0.509, 6.97, 22.173], [9.258, 0.608, 22.461], [5.758, 2.046, 23.987], [5.758, 4.488, 23.938], [0.31, 0.115, 18.164], [9.306, 0.471, 20.263], [7.508, 3.192, 23.562], [4.008, 1.72, 22.173], [7.772, 2.006, 16.645], [4.008, 6.969, 22.176], [7.506, 4.443, 21.979], [2.255, 4.487, 23.939], [9.217, 1.432, 18.156], [9.259, 5.857, 22.463], [5.951, 1.765, 17.935], [10.158, 3.138, 18.68], [7.701, 10.342, 17.939], [0.325, 3.783, 16.832], [3.91, 4.213, 19.928], [9.258, 4.486, 23.936], [7.666, 2.297, 19.206], [7.344, 4.193, 19.788], [5.759, 9.738, 23.935], [0.672, 4.376, 19.928], [2.381, 6.746, 18.187], [4.008, 3.192, 23.563], [6.265, 7.128, 14.286], [5.414, 3.101, 19.382], [3.921, 5.266, 18.228], [5.072, 4.688, 11.871], [4.981, 0.752, 13.979], [9.468, 4.456, 15.559], [9.305, 6.902, 18.271], [5.753, 5.683, 15.879], [0.474, 3.98, 13.768], [9.697, 0.16, 11.58], [7.246, 4.076, 16.071], [9.054, 8.425, 19.893], [7.357, 0.621, 10.738], [7.915, 3.378, 11.99], [1.996, 0.85, 16.716], [0.859, 7.963, 18.705], [5.776, 6.927, 18.218]]}, "structure_after_r2SCAN": {"cell_angstrom": [10.5, 10.5, 29.0], "elements": "O O O O O Si O Si O O O O Si O Si O Si O Si O O O O Si O Si Si Si O Si O O O Si O Si Si O Si Si O O Si O O Si O Si O O O O O O O Si Si O O O O Si O O O O O O Si O O Si O O O O Hf O Hf Hf Hf Hf O O O O O O O Hf O O O O O O Hf O Hf Hf O O O O O O Hf O O O O Hf O Hf O O O Hf O Hf O O O O Hf O O O O O Hf Hf Hf O O Hf Hf O O Hf O Hf Hf Hf Pb O O O Sc O Pb O Pb O Sc O O Pb Pb O Pb", "tags": "11101000101010011001111111101001000111111101001000110011101000000100001011211122222121222121112122121111212211212121222222112212221211111211211211111111111111111", "positions_angstrom": [[3.461, 2.165, 9.465], [2.436, 7.737, 9.655], [6.382, 8.638, 10.714], [7.817, 4.798, 7.778], [7.014, 4.276, 13.775], [1.522, 1.25, 6.027], [5.402, 3.393, 7.521], [4.64, 0.647, 6.158], [4.281, 4.156, 14.272], [2.52, 8.545, 5.207], [4.1, 4.848, 9.518], [1.077, 5.396, 6.508], [4.156, 0.736, 9.137], [9.558, 6.74, 7.739], [8.636, 4.002, 6.622], [9.349, 1.09, 9.025], [2.158, 7.544, 11.229], [3.071, 0.876, 5.913], [10.462, 2.067, 8.38], [3.182, 6.342, 11.638], [2.311, 8.959, 12.006], [7.452, 6.801, 9.247], [3.32, 0.26, 13.716], [9.764, 6.172, 11.404], [2.088, 1.142, 11.489], [2.172, 10.474, 12.656], [5.491, 3.857, 13.284], [1.106, 8.886, 5.924], [9.504, 5.352, 9.98], [4.436, 5.568, 5.526], [0.708, 10.421, 5.464], [0.798, 2.68, 9.673], [4.964, 9.688, 5.524], [10.241, 6.297, 6.32], [1.336, 2.779, 5.421], [9.845, 0.638, 13.099], [3.75, 4.913, 11.097], [8.74, 9.104, 9.654], [6.166, 10.159, 11.262], [8.875, 0.113, 10.222], [0.666, 6.952, 11.438], [9.625, 5.06, 12.539], [2.011, 4.146, 6.054], [6.039, 10.013, 12.83], [1.316, 8.785, 7.551], [4.153, 4.334, 8.006], [2.58, 3.768, 11.317], [5.995, 3.208, 5.997], [0.04, 7.7, 5.542], [4.352, 5.691, 7.147], [8.558, 7.267, 11.543], [9.708, 2.268, 13.037], [7.597, 3.036, 5.891], [9.241, 5.176, 5.652], [2.906, 10.234, 9.03], [2.198, 2.406, 10.485], [7.765, 7.969, 10.296], [9.753, 3.099, 7.363], [8.757, 0.055, 14.108], [5.626, 4.54, 5.132], [3.855, 8.33, 7.446], [4.02, 8.399, 5.816], [4.667, 7.1, 5.08], [5.421, 1.825, 5.393], [1.115, 1.322, 7.572], [4.935, 0.302, 10.459], [2.792, 3.655, 7.407], [5.012, 0.698, 7.742], [2.661, 8.774, 8.468], [3.067, 4.83, 5.012], [5.682, 2.302, 12.895], [8.626, 5.834, 8.708], [2.665, 3.348, 16.473], [6.048, 0.406, 15.744], [2.756, 2.019, 24.029], [2.741, 5.722, 20.319], [0.877, 9.556, 19.87], [0.813, 0.119, 13.538], [8.006, 8.416, 23.602], [2.755, 5.83, 22.507], [1.006, 8.417, 23.605], [1.006, 3.166, 23.604], [8.006, 6.943, 22.214], [10.834, 1.856, 16.425], [1.005, 9.668, 22.02], [7.97, 4.795, 17.971], [1.007, 1.695, 22.214], [6.257, 7.271, 24.028], [1.006, 4.418, 22.022], [4.657, 9.79, 19.771], [9.754, 9.71, 23.975], [1.215, 5.315, 18.165], [2.749, 3.118, 19.886], [6.41, 8.511, 19.855], [9.755, 2.019, 24.028], [9.698, 5.273, 20.266], [4.507, 8.416, 23.605], [8.005, 1.694, 22.214], [4.308, 4.64, 16.234], [6.255, 5.83, 22.506], [6.322, 0.47, 20.38], [7.606, 8.344, 15.801], [6.269, 5.478, 20.357], [4.769, 0.569, 18.246], [2.756, 7.27, 24.03], [4.148, 8.179, 18.632], [6.255, 0.581, 22.504], [9.756, 7.269, 24.03], [3.146, 6.3, 16.345], [2.743, 10.364, 20.324], [4.504, 4.416, 22.023], [7.972, 9.68, 19.961], [8.005, 9.667, 22.018], [7.84, 10.282, 15.864], [4.504, 9.666, 22.021], [5.773, 3.146, 16.724], [2.753, 9.711, 23.978], [2.755, 0.581, 22.505], [1.006, 6.944, 22.215], [9.756, 0.581, 22.503], [6.256, 2.02, 24.029], [6.255, 4.462, 23.98], [0.754, 0.07, 18.168], [9.784, 0.444, 20.292], [8.006, 3.166, 23.605], [4.506, 1.694, 22.215], [8.148, 1.96, 16.664], [4.505, 6.943, 22.218], [8.004, 4.417, 22.021], [2.753, 4.461, 23.981], [9.663, 1.399, 18.145], [9.756, 5.83, 22.505], [6.393, 1.736, 18.053], [10.665, 3.072, 18.701], [8.104, 10.33, 17.965], [0.763, 3.763, 16.854], [4.396, 4.197, 19.987], [9.755, 4.459, 23.978], [8.164, 2.281, 19.24], [7.828, 4.166, 19.841], [6.256, 9.712, 23.977], [1.168, 4.313, 19.964], [2.863, 6.724, 18.264], [4.506, 3.166, 23.606], [6.589, 7.119, 14.343], [5.906, 3.08, 19.472], [4.4, 5.23, 18.278], [5.144, 4.644, 11.868], [5.165, 0.77, 14.014], [9.846, 4.42, 15.602], [9.805, 6.855, 18.316], [6.149, 5.623, 15.903], [0.608, 3.925, 13.741], [9.798, 0.123, 11.533], [7.603, 4.046, 16.128], [9.526, 8.4, 19.913], [7.418, 0.596, 10.754], [8.038, 3.343, 11.91], [2.412, 0.83, 16.742], [1.352, 7.928, 18.799], [6.263, 6.893, 18.25]]}, "run_times": ["melt and quench of 2 cells with the learned potential PET-MAD, 64 runs (161 atoms): 2,574 to 8,389 s each on 4 vCPUs (AMD EPYC, Intel Xeon).", "r²SCAN relaxation, 128 runs (161 atoms): 114 to 1,259 s each on 16 vCPUs (AMD EPYC, Intel Xeon).", "HSE06 single point, 4 runs (161 atoms): 429 to 962 s each on 16 vCPUs (AMD EPYC, Intel Xeon)."]}